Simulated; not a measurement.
{"formula": "Rb2Na2PaSe4", "space_group": "C2/m", "property": "Bader charges", "method": {"name": "r²SCAN+rVV10, with Bader's analysis of the density", "program": "our DFT code", "known_error": "In our tests on over 100 crystals, our DFT code's and VASP's mean charges of an element differed by 0.01 e in the median, and by about 0.3 e at most, in perchlorates, where our DFT code's match a calculation with all the electrons."}, "notes": ["Sites are numbered by element in the order of the structure's list, and are given only where an element's atoms differ by 0.05 e or more.", "A Bader charge is not an oxidation state: in a salt it's usually smaller, and in an alloy it also counts how the atoms share the space.", "Our own script averages the atoms' charges, and gives any maximum of the density on a bond between two like atoms of a non-metal or metalloid to those atoms.", "The values leave out spin–orbit coupling.", "The remaining notes are on the crystal's structure and ground state.", "Few compounds of Pa have been made, so a missing competing phase is likelier than usual.", "A partly filled 5f shell has several states in r²SCAN, and a calculation can end in one that is up to 0.1 eV per atom above the lowest, with another gap and another ranking of the magnetic orders.", "r²SCAN puts the filled 5f levels of protactinium too high and the empty ones too low, so the real gap may be much wider than r²SCAN's.", "With spin–orbit coupling a gap in r²SCAN+rVV10 is usually too narrow, so it needn't be nearer the real one than the gap without.", "r²SCAN+rVV10 can choose the wrong magnetic order, or give one to a crystal that really has none."], "caution": "The crystal's structure or ground state is in some doubt; see the notes after the results.", "values": {"mean_charges_e": {"Rb": 0.8, "Na": 0.8, "Pa": 2.1, "Se": -1.33}, "charges_of_unlike_sites_e": {"Se1": -1.39, "Se2": -1.27}, "mean_basin_volumes_Å3": {"Rb": 30.4, "Na": 9.4, "Pa": 22.4, "Se": 42.8}}, "structure": {"cell": {"a": 16.365, "b": 4.428, "c": 8.103, "beta": 111.42}, "sites": [["Rb", "4i", 0.1375, 0, 0.5587], ["Na", "4i", 0.3194, 0, 0.0246], ["Pa", "2a", 0, 0, 0], ["Se", "4i", 0.1882, 0, 0.1829], ["Se", "4i", 0.4946, 0, 0.2345]], "relaxed_in": "r²SCAN+rVV10", "starting_structure": "a calculated one from the Alexandria database"}, "ground_state": {"method": "r²SCAN+rVV10", "program": "our DFT code", "energy_above_hull_meV_per_atom": 46, "magnetic_order": "antiferromagnetic"}, "notes_on_the_results": {"notes": ["The remaining notes are on the crystal's structure and ground state.", "The ground state's moments on protactinium are the spins alone, without the orbital moments that spin–orbit coupling brings. The real moments on protactinium, and their order, may be quite different, or they may vanish."]}, "run_times": {"this_property": ["Our DFT code, r²SCAN+rVV10 single point with Bader charges (18 atoms, 98 k-points, spin-polarised): 1.8 min on 16 vCPUs (AMD EPYC)."]}}